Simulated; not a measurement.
{"formula": "CuSbS2", "space_group": "Pnma", "property": "the gap and the moments in HISS, a hybrid with two range separations", "method": {"name": "a middle-range hybrid, starting from the crystal as relaxed in r²SCAN+rVV10", "program": "dft", "run_in": "HISS", "in_general": "HISS has exact exchange only at middle range (Lucero et al., 2012). Spin–orbit coupling and zero-point motion are left out. Allowing for those, in our tests it usually beat HSE06 in main-group semiconductors above 1.5 eV (tetrahedral ones mostly within 0.3), copper and silver halides, and wide-gap ionic crystals, though there it stays too narrow. Narrower gaps were too wide, and transition-metal oxides' by up to 3 eV. The DFT code gives the levels and the moments, and our own scripts find the band edges among them.", "caveats": ["The authors of HISS fitted its three parameters partly to the band gaps of a small set of solids, and this crystal may have been among them."]}, "notes": ["The DFT code calculated the crystal as relaxed in r²SCAN+rVV10, with no atom moved, in HISS, which has exact exchange only at middle range, on PBE: at most 36%, where two electrons are 0.8 Å apart, and none where they meet or are far apart."], "values": {"band_gap_by_HISS_in_eV": 1.94, "excess_of_the_least_direct_gap_over_the_band_gap_by_HISS_in_eV": 0.09}, "structure": {"cell": {"a": 6.045, "b": 3.772, "c": 14.409}, "sites": [["Cu", "4c", 0.2458, 0.25, 0.1736], ["Sb", "4c", 0.2738, 0.25, 0.9364], ["S", "4c", 0.1216, 0.25, 0.3224], ["S", "4c", 0.378, 0.25, 0.5986]], "relaxed_in": "r²SCAN+rVV10", "starting_structure": "a measured one from the Crystallography Open Database"}, "notes_on_the_results": {"notes": ["Band gap (HISS): 1.94 eV, indirect, from the zone-boundary point k = (0, 0, 0.5) to a point near k = (0.49, 0.47, 0.47). The least direct gap is 2.02 eV, at a point near k = (0.13, 0, 0). r²SCAN+rVV10's own gap is 0.98 eV, from Γ to a point near k = (0.49, 0.47, 0.47), and its least direct gap is 1.04 eV. Here k is in the reciprocal axes of the conventional cell."]}, "run_times": {"this_calculation": ["HISS single point with band energies (16 atoms, 64 k-points, bands at 4 k-points): 3.0 min on 16 vCPUs (AMD EPYC)."]}}